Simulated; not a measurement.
{"property": "binding energies and charge levels of a defect pair", "host": "silicon", "formula": "Si", "space_group": "Fd-3m", "defect": "Ge on a site of Si next to an interstitial F", "symbol": "Ge_Si–F_i", "method": "The defects' values and the gaps are calculated by DFT, and not measured. The main ones are the hybrid HSE06's, with r²SCAN's beside them where those were obtained. The program is the DFT code, a plane-wave PAW code, at 420 eV, with one mean-value k-point in each supercell. In every functional the cell is held at r²SCAN's lattice, and the host's sites and the distances between them are r²SCAN's. At each charge r²SCAN relaxed many starts in the small cell (sites, bonds made or broken, spins and random moves), and the best of those in the main cell. HSE06 then relaxed the best few at the charges that might be stable, with further starts where a carrier might settle on one atom. In the main cell the lowest states' energies add r²SCAN's change from that k-point to a 2×2×2 mesh. Charged cells have Kumagai and Oba's correction (Phys. Rev. B 89, 195205), by our own code, with the static permittivity. Band edges are the perfect crystal's in the same functional, a hybrid's from a coarse mesh plus r²SCAN's change to a fine one, and they aren't shifted to the measured gap. As a check of the size, r²SCAN's lowest structures were relaxed again in the large cell. There is no spin–orbit coupling, dispersion term or vibrational energy. Each run's spin is collinear and fixed. Open shells with no net spin were tried only on dangling bonds in a covalent crystal, or where some moments had turned over by themselves. Holes on separate anions were mostly tried only with parallel spins, so their net spin is undecided.", "known_error": "Against 60 measured levels of pairs, most of them in Si and none a deep one in an oxide, this method's HSE06 missed by 0.09 eV on average and by at most 0.42, so close levels or spins may be in the wrong order, and 14 of the 60 came out metastable or at or beyond a band's edge. Against 18 measured binding energies HSE06 missed by 0.21 eV on average and by at most 0.74, nearly always binding too strongly. Other functionals' values weren't checked against measurements. Levels in wide-gap oxides and nitrides are probably less sure, since they move with the share of exact exchange. The large cell moved about 95% of r²SCAN's levels and bindings by 0.09 eV or less, though it tends to move a layered host's further. Searching 61 defects again, with three times the random moves, found a lower state in HSE06 for 5 of them, by 0.2 to 0.5 eV, and at 7 of 183 stable charges.", "definitions": "The two parts are nearest neighbours of their kinds of site, and an interstitial lies beside its partner or on an atom beside it. A binding energy is the separate parts' energy less the pair's, so it's positive where they attract. At a fixed charge the parts share it in the cheapest way that their counted states allow, which may leave a hole (h⁺) or an electron (e⁻) to the crystal. At a given Fermi level each has its own stable charge, and electrons come and go at that level. A neutral defect is the lowest of its neutral state and its charged ones with their carriers given to the crystal, at the band's edge or self-trapped. Each charge has the lowest sites, shape and spin that were found for it, so a level may join states on unlike sites. Levels are thermodynamic. Stable charges, structures and unlabelled values are HSE06's. A level at or just beyond an edge is of a localised state, and may lie inside the real gap, above all where HSE06's is too narrow. Another functional's values are for the same charges, from its own valence band, and may lie outside its own gap. They're left out where no such state was obtained in it, or its lowest isn't counted. A state isn't counted if a carrier has over 30% of its weight spread on the far half of the atoms, so shallow, hydrogen-like levels are missing, and such a donor or acceptor shows as charged across the gap. Nor is one in which the host breaks down at an extreme charge, by joining its anions with more holes than the parts bring or by further atoms leaving their sites, though most that have a milder charge's shape do count, as do most pairs with v_O at +2. Such states weren't searched in full. A state's energy is its cell's less the perfect cell's, with its electrons exchanged at the valence band's top and no reservoir for its atoms. Its nearest atoms are in Å from its middle. An atom's moment is the spin in its share of the cell, which can be a neighbour's dangling bond's. A small v is a vacancy.", "notes_with_values_in_HSE06_unless_they_name_another_method": [], "band_gap_eV": {"HSE06": 1.14, "r2SCAN": 0.77}, "binding_energies": {"at_fixed_charge": [{"reaction": "Ge_Si(0) + F_i(+1) → Ge_Si–F_i(+1)", "binding_eV": {"HSE06": -0.01, "r2SCAN": -0.01, "r2SCAN_in_the_large_cell": -0.01}}, {"reaction": "Ge_Si(0) + F_i(-1) → Ge_Si–F_i(-1)", "binding_eV": {"HSE06": 0.06, "r2SCAN": 0.07, "r2SCAN_in_the_large_cell": 0.07}}], "by_fermi_level_in_HSE06": [{"fermi_level": "the valence band's top", "reaction": "Ge_Si(0) + F_i(+1) → Ge_Si–F_i(+1)", "binding_eV": {"HSE06": -0.01}}, {"fermi_level": "mid-gap", "reaction": "Ge_Si(0) + F_i(+1) → Ge_Si–F_i(+1)", "binding_eV": {"HSE06": -0.01}}, {"fermi_level": "the conduction band's bottom", "reaction": "Ge_Si(0) + F_i(-1) → Ge_Si–F_i(-1)", "binding_eV": {"HSE06": 0.06}}], "between_neutral_defects_in_HSE06": {"binding_eV": {"HSE06": -0.01}, "with_their_carriers_in_the_crystal": ["Ge_Si–F_i(+1)", "F_i(+1)"]}}, "stable_charges_in_HSE06": [1, -1], "charge_transition_levels": [{"transition": "(+1/-1)", "above_valence_band_eV": {"HSE06": 0.77, "r2SCAN": 0.51, "r2SCAN_in_the_large_cell": 0.52}, "below_conduction_band_in_HSE06_eV": 0.37}], "levels_of_metastable_charges_between": [{"transition": "(0/-1)", "above_valence_band_eV": {"HSE06": 0.37}, "below_conduction_band_in_HSE06_eV": 0.77}], "parts_alone": {"Ge_Si": {"stable_charges_in_HSE06": [0], "charge_transition_levels": []}, "F_i": {"stable_charges_in_HSE06": [1, -1], "charge_transition_levels": [{"transition": "(+1/-1)", "above_valence_band_eV": {"HSE06": 0.8, "r2SCAN": 0.55, "r2SCAN_in_the_large_cell": 0.56}, "below_conduction_band_in_HSE06_eV": 0.34}]}}, "states": [{"method": "HSE06, with r²SCAN's change to the finer mesh in its energy", "charge": 1, "stable_for_fermi_levels_eV": [0.0, 0.77], "net_spin_μB": 0, "structure": "One F lies between the sites, with 2 Si at 1.74 to 1.75 Å. One Ge lies on a 4-fold site of Si, with 4 Si at 2.36 to 2.40 Å. Those two atoms are 3.16 Å apart. Of the host's other atoms, these have drawn apart: Si–Si from 2.36 to 3.49 Å.", "energy_eV": {"HSE06": -4467.081}, "of_which_Kumagai_Oba_correction_eV": 0.143, "nearest_atoms": ["F 1.09 -1.08 0.38", "Ge -1.09 1.08 -0.38", "Si 0.06 -0.07 1.34", "Si 2.06 -2.07 -0.70", "Si -2.44 2.43 1.04", "Si -2.38 -0.40 -1.74", "Si 0.40 2.37 -1.75", "Si 3.20 -3.21 0.98", "Si 1.73 1.10 2.47", "Si -1.11 -1.74 2.46", "Si 3.19 -0.38 -1.84", "Si 0.37 -3.19 -1.83"], "next_state_found": {"method": "HSE06, with r²SCAN's change to the finer mesh in its energy", "higher_by_eV": {"HSE06": 0.21}, "net_spin_μB": 0, "structure": "One Ge lies 0.71 Å from a 4-fold site of Si, with 1 F at 1.95 Å and 3 Si at 2.36 to 2.37 Å. One F lies between the sites, with 1 Si at 1.69 Å and 1 Ge at 1.95 Å. Those two atoms are 1.95 Å apart."}}, {"method": "HSE06, with r²SCAN's change to the finer mesh in its energy", "charge": 0, "stable_for_fermi_levels_eV": null, "net_spin_μB": 1, "structure": "One Ge lies between the sites, with 1 F at 2.18 Å and 3 Si at 2.36 Å. One F lies between the sites, with 1 Si at 1.64 Å. A 4-fold site of Si is empty, 1.01 Å from the Ge and 1.18 Å from the F. Those two atoms are 2.18 Å apart. Its largest moments, in μB, are 0.30 on Ge.", "energy_eV": {"HSE06": -4465.913}, "of_which_Kumagai_Oba_correction_eV": 0}, {"method": "HSE06, with r²SCAN's change to the finer mesh in its energy", "charge": -1, "stable_for_fermi_levels_eV": [0.77, 1.14], "net_spin_μB": 0, "structure": "One F lies between the sites, with 1 Si at 1.87 Å. One Ge lies on a 4-fold site of Si, with 4 Si at 2.40 to 2.48 Å. Those two atoms are 4.36 Å apart.", "energy_eV": {"HSE06": -4465.542}, "of_which_Kumagai_Oba_correction_eV": 0.066, "nearest_atoms": ["F -1.26 -1.26 1.26", "Ge 1.26 1.26 -1.26", "Si -0.18 -0.18 0.18", "Si -0.02 2.70 -2.70", "Si 2.70 2.70 0.02", "Si 2.70 -0.02 -2.70", "Si 0.01 -2.75 2.75", "Si -2.75 0.01 2.75", "Si -2.75 -2.75 -0.01", "Si 1.43 -1.40 1.40", "Si -1.40 1.43 1.40", "Si -1.40 -1.40 -1.43", "Si -1.38 -1.38 4.11", "Si -1.38 -4.11 1.38", "Si -4.11 -1.38 1.38"], "next_state_found": {"method": "HSE06, with r²SCAN's change to the finer mesh in its energy", "higher_by_eV": {"HSE06": 0.05}, "net_spin_μB": 0, "structure": "One Ge lies on a 4-fold site of Si, with 4 Si at 2.38 to 2.41 Å and 1 F at 2.79 Å. One F lies between the sites, with 9 Si at 2.31 to 2.77 Å and 1 Ge at 2.79 Å. Those two atoms are 2.79 Å apart."}}], "search": {"charges_tried": [-3, -2, -1, 0, 1, 2, 3], "r2SCAN_relaxations_in_the_small_cell": 344, "r2SCAN_relaxations_in_the_main_cell": 20, "HSE06_relaxations": 9}, "host_crystal": {"lattice": "relaxed in r²SCAN", "primitive_cell_Å": ["0.0000 2.7221 -2.7221", "-2.7221 -2.7221 0.0000", "0.0000 2.7221 2.7221"], "atoms_Å": ["Si -2.0415 0.6805 -2.0416", "Si -0.6805 2.0416 2.0416"], "static_permittivity_in_r2SCAN_xx_yy_zz": [11.7, 11.7, 11.7], "supercells": {"small": {"atoms": 64, "nearest_image_Å": 10.9}, "main": {"atoms": 216, "nearest_image_Å": 16.3, "matrix": [[-3, -6, -3], [-3, 0, 3], [-3, 0, -3]], "k_point": [0.23, -0.23, -0.25]}, "large": {"atoms": 512, "nearest_image_Å": 21.8}}}, "run_times": ["search of many r²SCAN relaxations, four at a time, in the small cell, 10 runs (64 to 65 atoms): 536 to 2,342 s each on 16 vCPUs (AMD EPYC, Intel Xeon).", "r²SCAN relaxation, in the main cell, 21 runs: 70 to 334 s each on 8 vCPUs (AMD EPYC, Intel Xeon).", "HSE06 band edges, in the primitive cell (2 atoms): 7 s on 32 vCPUs (AMD EPYC).", "r²SCAN band edges, in the primitive cell, 2 runs (2 atoms): 6 to 14 s each on 32 vCPUs (AMD EPYC).", "HSE06 relaxation, in the main cell, 10 runs: 7 to 20 s each on one H100.", "r²SCAN single point, in the main cell on 2×2×2 k-points, 16 runs: 87 to 422 s each on 16 vCPUs (AMD EPYC).", "r²SCAN single point, in the main cell, 7 runs: 72 to 169 s each on 8 vCPUs (AMD EPYC).", "r²SCAN relaxation, in the large cell: 113 s on 32 vCPUs (AMD EPYC).", "r²SCAN relaxation, in the large cell, 2 runs: 8 to 10 s each on one H100."]}